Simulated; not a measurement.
{"formula": "LuAl2", "space_group": "Fd-3m", "property": "surface energy and work function", "of": {"face": "(1 0 0)", "termination": "half a plane of Lu, with 2 Al at 0.96 Å beneath it as cut"}, "method": {"name": "r²SCAN on a slab", "program": "dft", "known_error": "In our r²SCAN tests, work functions were 0.2 eV too low on average and up to 0.7 (37 faces of 16 crystals), and five elements' mean surface energies within 21% of measurement; compounds' are untested."}, "notes": ["The surface stress is rough: in our test on one face of a metal, it went from 0.8 to 1.9 N/m with the mesh and the thickness.", "The cut leaves half of one plane on each side, and a face that ends in a whole plane can have very different values.", "The cut breaks 33.7 Lu–Al (3.19 Å), 13.5 Al–Al (2.72 Å) and 6.7 Lu–Lu (3.34 Å) bonds per nm², for the two new faces together.", "The slab is bare and stoichiometric. A learned potential (PET-OMat) chose its cut and starting positions, from which r²SCAN relaxed it. A reconstruction may have been missed, and no other thickness was tried."], "caution": "The crystal's structure or ground state is in some doubt; see the notes after the results.", "values": {"surface_energy_J_per_m2": 1.57, "work_function_eV": 3.49, "tensile_surface_stress_averaged_over_directions_N_per_m": 1.1, "outer_atoms_move_out_from_slab_middle_A": {"Lu": -0.12}}, "structure": {"origin_choice": 2, "cell": {"a": 7.703}, "sites": [["Lu", "8a", 0.125, 0.125, 0.125], ["Al", "16d", 0.5, 0.5, 0.5]], "relaxed_in": "r²SCAN", "starting_structure": "a calculated one from the Materials Project", "slab": {"atoms": 48, "thickness_A": 15.4, "surface_cell": {"a": 7.7, "b": 7.7, "gamma": 90.0}}}, "ground_state": {"method": "r²SCAN", "program": "dft", "energy_above_hull_meV_per_atom": 0, "magnetic_order": "none"}, "notes_on_the_results": {"notes": ["Another cut of this face gives 1.65 J/m², as the mean of its two sides.", "The remaining notes are on the crystal's structure and ground state.", "Learned potentials relaxed some other structures of this formula and put them higher, and DFT didn't calculate them, so one may still be lower."]}, "run_times": {"this_property": ["The learned potential PET-OMat, first guess at the structure, which DFT may not use (6 atoms): 8 s on 4 vCPUs (Intel Xeon).", "The learned potential PET-OMat, screening and relaxations of candidate slabs, 3 runs (at most 112 atoms): from 35 s (1 face) to 2.0 min (7 faces) on 16 vCPUs (AMD EPYC), summing to 3.3 min.", "r²SCAN relaxation in a fixed cell, 6 runs (cell with vacuum): from 20 s (24 atoms, 49 k-points, 4 steps) to 87 s (48 atoms, 28 k-points, 5 steps) on 16 vCPUs (AMD EPYC), summing to 4.4 min.", "r²SCAN single point, 8 runs: from 18 s (24 atoms, 100 k-points, cell with vacuum) to 1.8 min (48 atoms, 60 k-points, cell with vacuum) on 16 vCPUs, summing to 6.3 min.", "r²SCAN single point, 3 runs (6 atoms): from 29 s (1,500 k-points) to 41 s (1,920 k-points) on 4 vCPUs (AMD EPYC), summing to 1.7 min.", "Together these used 3.8 vCPU-hours.", "These runs were for 6 cuts of its faces together."]}}